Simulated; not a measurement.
{"material": "amorphous Ca₀.₈B₀.₂O₁.₁ on GaN", "family": "amorphous insulators on GaN and silicon carbide", "design": {"channel": "GaN", "host": "Ca", "guest": "B", "share": 0.2, "nitrogen": 0}, "what": "one cell of amorphous Ca₀.₈B₀.₂O₁.₁", "formula": "Ca48B12O66", "method": "Quenched from the melt with the learned potential PET-MAD, which also gave the vibrations, and relaxed with its cell in r²SCAN (our DFT code). The gap with vibrations is from one snapshot, so its difference from the gap at rest is noisy. A gap is at Γ. It passes over one filled level for every 20 anions, and up to as many empty ones that are spread over fewer than ten atoms. The optical permittivity is from r²SCAN in VASP.", "check_against_measurements": {"summary": "Barriers for holes were compared with 18 photoemission values from three groups, mostly of simple oxides on GaN. A change of insulator within one group's values was 0.63 eV off, against 1.03 eV for predicting no change, but among the metal oxides alone it was hardly better than predicting no change. Barriers for electrons failed the same check (1.6 eV off, no better than no change), and oxynitrides, the interface's own dipole and the other properties are unchecked.", "properties": {"barrier for holes": {"bar": "missed, with an error in a change of 0.63 eV, where 0.5 was allowed and predicting no change gives 1.03", "least_change_taken_as_resolved": "0.65 eV"}}, "failed": {"barrier for electrons": "an error in a change of 1.63 eV, against a bar of 0.50 and 1.60 for predicting no change"}}, "known_limit": "Against 12 measured cases on GaN and SiC, ten of this method's conduction edges were within about 0.8 eV, as often high as low. MgO's was about 3 eV too low, and that of an oxide of Al and Ti 1.5 eV too high. So a change in the barrier for electrons between insulators was no better than predicting none.", "caveats": ["By our own rule, a cell is partly crystallised if its cations' strongest Bragg peak is over half a perfect crystal's. Glassy ones have 0.15 to 0.4 of it, and some lie between.", "The hybrid's gaps of these glasses can miss those of real films by about 2 eV either way. Silica's is 9.9 eV against a measured 8.9 (Afanas'ev and Stesmans, 2000), and MgO's barriers on GaN are 2.3 eV for holes and 0.1 for electrons, against a measured 1.2 and 2.8 (Supardan and colleagues, 2019)."], "quench_ps": 14.4, "partly_crystallised": false, "density_g_cm3": 2.803, "optical_permittivity_zz": 3.009, "gap_ev": {"r2scan": 3.513, "hse06": 4.512, "dielectric_dependent_pbe0": 5.95, "dielectric_dependent_pbe0_with_vibrations": 5.673}, "cations": {"B": {"anions_around": 3.0, "median_bond_angstrom": 1.383}, "Ca": {"anions_around": 5.625, "median_bond_angstrom": 2.361}}, "largest_force_left_ev_angstrom": 0.024, "structure_from_learned_potential": {"lattice_angstrom": [[12.274, 0.0, 0.0], [0.0, 12.274, 0.0], [0.0, 0.0, 12.274]], "sites_fractional": [["Ca", 0.0439, 0.1731, 0.2782], ["O", 0.6548, 0.0478, 0.2774], ["O", 0.2974, 0.8778, 0.2916], ["O", 0.7912, 0.6219, 0.2326], ["O", 0.2684, 0.768, 0.4502], ["Ca", 0.3746, 0.891, 0.5802], ["Ca", 0.0189, 0.5463, 0.8965], ["Ca", 0.6822, 0.484, 0.1995], ["O", 0.9651, 0.142, 0.1192], ["B", 0.3327, 0.7958, 0.36], ["Ca", 0.927, 0.312, 0.084], ["O", 0.0509, 0.8971, 0.0967], ["O", 0.6831, 0.2953, 0.5856], ["Ca", 0.3057, 0.9922, 0.1364], ["O", 0.7405, 0.7681, 0.69], ["B", 0.8151, 0.9219, 0.9285], ["Ca", 0.3559, 0.552, 0.3359], ["O", 0.1227, 0.4246, 0.7857], ["Ca", 0.8202, 0.4154, 0.5193], ["B", 0.1732, 0.7899, 0.7662], ["B", 0.6156, 0.3376, 0.6657], ["B", 0.8405, 0.3024, 0.316], ["O", 0.4907, 0.7527, 0.6123], ["Ca", 0.6814, 0.4238, 0.9355], ["Ca", 0.4344, 0.4544, 0.0989], ["O", 0.5163, 0.9189, 0.8474], ["O", 0.3151, 0.8293, 0.0498], ["Ca", 0.9271, 0.7264, 0.6418], ["Ca", 0.5988, 0.9548, 0.0078], ["O", 0.307, 0.2998, 0.1318], ["B", 0.5814, 0.0771, 0.1985], ["O", 0.5119, 0.4753, 0.2725], ["Ca", 0.5658, 0.7599, 0.7738], ["O", 0.9074, 0.6741, 0.0037], ["O", 0.3511, 0.07, 0.9718], ["O", 0.9445, 0.0989, 0.6915], ["O", 0.1811, 0.53, 0.5014], ["Ca", 0.4541, 0.196, 0.0566], ["Ca", 0.7969, 0.6528, 0.4051], ["Ca", 0.3139, 0.6313, 0.597], ["Ca", 0.2921, 0.6275, 0.9079], ["O", 0.6038, 0.0259, 0.7109], ["Ca", 0.8823, 0.9238, 0.4073], ["Ca", 0.1851, 0.4939, 0.126], ["Ca", 0.1899, 0.3193, 0.964], ["O", 0.01, 0.8388, 0.5227], ["O", 0.0177, 0.0544, 0.4126], ["O", 0.0503, 0.422, 0.0279], ["O", 0.6882, 0.5437, 0.5082], ["O", 0.1398, 0.6479, 0.0009], ["O", 0.24, 0.0087, 0.5291], ["O", 0.5816, 0.575, 0.0479], ["Ca", 0.7643, 0.7676, 0.13], ["Ca", 0.7152, 0.5693, 0.6871], ["O", 0.7777, 0.0257, 0.5295], ["O", 0.2413, 0.147, 0.2408], ["O", 0.6901, 0.7985, 0.4134], ["O", 0.4749, 0.6815, 0.9242], ["Ca", 0.4534, 0.7254, 0.1218], ["O", 0.1559, 0.896, 0.8069], ["Ca", 0.5498, 0.6599, 0.4699], ["O", 0.4086, 0.0226, 0.7248], ["Ca", 0.5591, 0.8903, 0.3169], ["Ca", 0.0041, 0.0515, 0.97], ["Ca", 0.8082, 0.707, 0.8621], ["O", 0.9828, 0.3375, 0.5595], ["Ca", 0.2693, 0.1283, 0.8151], ["Ca", 0.1427, 0.9255, 0.4006], ["O", 0.044, 0.8238, 0.277], ["B", 0.2333, 0.4145, 0.7683], ["O", 0.1074, 0.1749, 0.8911], ["O", 0.9415, 0.5894, 0.5011], ["O", 0.9321, 0.3532, 0.2746], ["O", 0.652, 0.4048, 0.748], ["O", 0.2813, 0.3122, 0.7803], ["O", 0.325, 0.6014, 0.1638], ["O", 0.4291, 0.7408, 0.3405], ["Ca", 0.6796, 0.156, 0.4227], ["O", 0.171, 0.1329, 0.6562], ["Ca", 0.4435, 0.3993, 0.8292], ["Ca", 0.0448, 0.5013, 0.6284], ["Ca", 0.3357, 0.8997, 0.889], ["Ca", 0.0836, 0.6806, 0.4169], ["O", 0.8829, 0.9044, 0.2042], ["O", 0.0887, 0.578, 0.2602], ["O", 0.5033, 0.3164, 0.6637], ["B", 0.9921, 0.8762, 0.1914], ["Ca", 0.4985, 0.1426, 0.5939], ["O", 0.5939, 0.8394, 0.1439], ["B", 0.2419, 0.1127, 0.5729], ["O", 0.8997, 0.8928, 0.8592], ["O", 0.5137, 0.2268, 0.4259], ["B", 0.511, 0.9922, 0.7623], ["O", 0.2983, 0.4961, 0.7263], ["O", 0.6208, 0.1158, 0.1009], ["O", 0.086, 0.7196, 0.7574], ["B", 0.2444, 0.258, 0.2161], ["Ca", 0.0467, 0.2438, 0.7313], ["O", 0.8441, 0.1909, 0.3316], ["Ca", 0.1877, 0.7403, 0.1556], ["O", 0.7495, 0.3591, 0.3507], ["O", 0.5263, 0.3422, 0.9786], ["Ca", 0.0398, 0.7901, 0.9462], ["O", 0.3158, 0.1879, 0.5379], ["Ca", 0.8043, 0.0713, 0.1587], ["Ca", 0.9191, 0.1585, 0.5205], ["Ca", 0.9331, 0.5567, 0.1432], ["Ca", 0.6469, 0.8915, 0.5605], ["Ca", 0.343, 0.3706, 0.5753], ["Ca", 0.7945, 0.0148, 0.7205], ["O", 0.1761, 0.3279, 0.2724], ["Ca", 0.5681, 0.3996, 0.4308], ["O", 0.3123, 0.4591, 0.9575], ["O", 0.892, 0.5718, 0.7489], ["Ca", 0.0706, 0.975, 0.6485], ["B", 0.5666, 0.6213, 0.9482], ["O", 0.2799, 0.7596, 0.7464], ["O", 0.4289, 0.5155, 0.5015], ["O", 0.7353, 0.8469, 0.9541], ["Ca", 0.3878, 0.1109, 0.3756], ["O", 0.807, 0.0263, 0.966], ["O", 0.4965, 0.9835, 0.479], ["O", 0.4706, 0.0603, 0.2098], ["O", 0.7944, 0.4237, 0.069], ["O", 0.644, 0.6079, 0.8652], ["Ca", 0.0708, 0.4349, 0.3792]]}, "structure_after_r2scan": {"lattice_angstrom": [[12.244, -0.125, 0.077], [-0.125, 12.251, 0.252], [0.077, 0.252, 12.286]], "sites_fractional": [["Ca", 0.0429, 0.1782, 0.2778], ["O", 0.6535, 0.0519, 0.2747], ["O", 0.3215, 0.9039, 0.3151], ["O", 0.7919, 0.6205, 0.2298], ["O", 0.2685, 0.7693, 0.4531], ["Ca", 0.3749, 0.8905, 0.591], ["Ca", 0.021, 0.5447, 0.8959], ["Ca", 0.6805, 0.4842, 0.1952], ["O", 0.9652, 0.1413, 0.1205], ["B", 0.3383, 0.8043, 0.3672], ["Ca", 0.9193, 0.3104, 0.0818], ["O", 0.0524, 0.8937, 0.0923], ["O", 0.6769, 0.289, 0.5892], ["Ca", 0.3028, 0.9972, 0.1451], ["O", 0.7525, 0.7786, 0.6876], ["B", 0.8114, 0.9109, 0.9288], ["Ca", 0.3541, 0.5503, 0.3336], ["O", 0.1181, 0.4235, 0.784], ["Ca", 0.8119, 0.4137, 0.5232], ["B", 0.1745, 0.7929, 0.7643], ["B", 0.6115, 0.3364, 0.6661], ["B", 0.8419, 0.3096, 0.3157], ["O", 0.5005, 0.7552, 0.6178], ["Ca", 0.6819, 0.4274, 0.9303], ["Ca", 0.4338, 0.4539, 0.0979], ["O", 0.5091, 0.9261, 0.8605], ["O", 0.3228, 0.837, 0.0685], ["Ca", 0.9303, 0.7235, 0.6373], ["Ca", 0.6087, 0.959, 0.008], ["O", 0.3086, 0.2983, 0.1339], ["B", 0.5839, 0.0843, 0.193], ["O", 0.5105, 0.4773, 0.2713], ["Ca", 0.5783, 0.7776, 0.7823], ["O", 0.9087, 0.6741, 0.0042], ["O", 0.3376, 0.0779, 0.9738], ["O", 0.94, 0.0909, 0.6898], ["O", 0.1768, 0.5286, 0.5024], ["Ca", 0.453, 0.1967, 0.0523], ["Ca", 0.7927, 0.6528, 0.4001], ["Ca", 0.3086, 0.6304, 0.5932], ["Ca", 0.2954, 0.6217, 0.8943], ["O", 0.6035, 0.0106, 0.7091], ["Ca", 0.8884, 0.9234, 0.4107], ["Ca", 0.1867, 0.4878, 0.1231], ["Ca", 0.1867, 0.3101, 0.9661], ["O", 0.0154, 0.8405, 0.5219], ["O", 0.0196, 0.0565, 0.4134], ["O", 0.0506, 0.4175, 0.028], ["O", 0.6831, 0.5431, 0.5086], ["O", 0.1459, 0.6491, 0.9925], ["O", 0.2397, 0.0077, 0.5399], ["O", 0.5838, 0.5769, 0.0464], ["Ca", 0.7704, 0.7672, 0.1264], ["Ca", 0.7076, 0.577, 0.6835], ["O", 0.7791, 0.0214, 0.5226], ["O", 0.238, 0.147, 0.2497], ["O", 0.6825, 0.7943, 0.4103], ["O", 0.4746, 0.6842, 0.9243], ["Ca", 0.4591, 0.7246, 0.1218], ["O", 0.1602, 0.8962, 0.809], ["Ca", 0.5456, 0.6605, 0.4714], ["O", 0.4082, 0.0268, 0.7284], ["Ca", 0.5542, 0.8922, 0.3127], ["Ca", 0.0002, 0.0469, 0.976], ["Ca", 0.8118, 0.6996, 0.8601], ["O", 0.9766, 0.3377, 0.5566], ["Ca", 0.2631, 0.1276, 0.8119], ["Ca", 0.1491, 0.9322, 0.4045], ["O", 0.0648, 0.8278, 0.2763], ["B", 0.2292, 0.4155, 0.7692], ["O", 0.1005, 0.172, 0.8875], ["O", 0.9376, 0.5928, 0.4995], ["O", 0.9324, 0.3621, 0.2671], ["O", 0.6503, 0.4054, 0.7433], ["O", 0.2771, 0.3134, 0.7789], ["O", 0.3268, 0.5972, 0.1594], ["O", 0.4245, 0.7393, 0.3377], ["Ca", 0.6785, 0.1527, 0.4183], ["O", 0.1663, 0.1387, 0.6519], ["Ca", 0.4419, 0.3995, 0.8264], ["Ca", 0.037, 0.4973, 0.6266], ["Ca", 0.3317, 0.9037, 0.9024], ["Ca", 0.0857, 0.6815, 0.4134], ["O", 0.8929, 0.8956, 0.2143], ["O", 0.0927, 0.5788, 0.2574], ["O", 0.4984, 0.3165, 0.6649], ["B", 0.0025, 0.8738, 0.1936], ["Ca", 0.5026, 0.1446, 0.5932], ["O", 0.6031, 0.8412, 0.145], ["B", 0.2417, 0.1142, 0.5739], ["O", 0.9003, 0.8936, 0.8626], ["O", 0.5164, 0.2258, 0.4222], ["B", 0.5081, 0.9922, 0.7672], ["O", 0.2962, 0.5005, 0.7292], ["O", 0.6269, 0.1224, 0.0946], ["O", 0.0838, 0.7248, 0.7559], ["B", 0.2459, 0.2581, 0.2215], ["Ca", 0.0388, 0.2389, 0.7294], ["O", 0.8465, 0.1976, 0.3343], ["Ca", 0.1893, 0.7309, 0.1499], ["O", 0.7516, 0.3645, 0.3517], ["O", 0.5254, 0.3472, 0.9759], ["Ca", 0.0415, 0.7911, 0.9431], ["O", 0.3195, 0.1875, 0.5365], ["Ca", 0.8078, 0.061, 0.1661], ["Ca", 0.9177, 0.1565, 0.5191], ["Ca", 0.9332, 0.5509, 0.1461], ["Ca", 0.6428, 0.8888, 0.5535], ["Ca", 0.3365, 0.3687, 0.5801], ["Ca", 0.7951, 0.988, 0.7097], ["O", 0.18, 0.33, 0.2757], ["Ca", 0.5645, 0.3996, 0.4303], ["O", 0.3091, 0.4545, 0.9562], ["O", 0.8872, 0.5678, 0.7499], ["Ca", 0.0714, 0.9738, 0.6505], ["B", 0.5653, 0.623, 0.9459], ["O", 0.2794, 0.7631, 0.7392], ["O", 0.424, 0.5147, 0.5011], ["O", 0.7228, 0.8383, 0.9319], ["Ca", 0.3905, 0.1051, 0.3769], ["O", 0.8055, 0.0012, 0.9903], ["O", 0.4996, 0.9853, 0.4812], ["O", 0.4722, 0.0685, 0.2045], ["O", 0.7934, 0.4277, 0.0645], ["O", 0.6398, 0.6091, 0.8598], ["Ca", 0.0713, 0.4333, 0.3802]]}, "run_times": ["r²SCAN and HSE06 on the channel's crystal in our DFT code (4 atoms): 11 s on 16 vCPUs (Intel Xeon).", "melt, quench and vibrations of the glass with PET-MAD, 6 runs (126 atoms): 1,220 to 2,320 s each on 4 vCPUs (AMD EPYC, Intel Xeon).", "r²SCAN relaxation of the glass in our DFT code, 6 runs (126 atoms): 156 to 1,029 s each on 16 vCPUs (AMD EPYC, Intel Xeon).", "levels of the glass in our DFT code, once with HSE06 and twice with dielectric-dependent PBE0, 6 runs (126 atoms): 625 to 845 s each on 16 vCPUs (Intel Xeon).", "melt and quench of the insulator on the channel with PET-MAD, 10 runs (303 atoms): 606 to 1,333 s each on 16 vCPUs (AMD EPYC, Intel Xeon).", "r²SCAN relaxation of the stack in our DFT code, 10 runs (393 atoms): 496 to 2,220 s each on 16 vCPUs (Intel Xeon)."]}